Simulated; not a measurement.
{"formula": "LiVN2", "space_group": "I-42d", "property": "refractive index and optical absorption", "method": {"name": "r²SCAN by independent particles, moved to HSE06's gap, without excitons, local fields, phonons or spin–orbit coupling", "program": "dft", "known_error": "In our tests on 54 crystals with direct gaps over 1.2 eV, it missed the refractive index measured below the gap by 3% on average, while Abbe numbers were about a quarter too high, and absorption near the edge was often only half the measured."}, "notes": ["The onsets share the error of HSE06's gap. In our tests on 150 semiconductors to which it gave 1 to 4 eV, HSE06 missed the measured gap by 0.3 eV on average, and was up to about 1 eV too narrow in ionic ones.", "Coordinates of k are in the reciprocal axes of the conventional cell.", "The remaining notes are on the crystal's structure and ground state.", "The gap in r²SCAN is typically 20 to 30% too narrow, by our tests."], "values": {"refractive_index_at_long_wavelengths": 2.83, "electronic_permittivity": 8.01, "refractive_index_at_589_nm": 3.22, "refractive_index_at_589_nm_by_polarisation": {"across c": 3.09, "along c": 3.47}, "birefringence_at_long_wavelengths": 0.281, "birefringence_at_589_nm": 0.377, "abbe_number": null, "onset_of_direct_absorption_at_1_per_μm_eV": 2.68, "onset_above_band_gap_eV": 0.42, "onset_of_direct_absorption_at_10_per_μm_eV": 2.78, "direct_absorption_at_589_nm_per_μm": 0, "efficiency_of_an_ideal_solar_cell_0.5_μm_thick_by_direct_absorption_percent": 7.4}, "structure": {"cell": {"a": 4.633, "c": 8.373}, "sites": [["Li", "4a", 0, 0, 0], ["V", "4b", 0, 0, 0.5], ["N", "8d", 0.3071, 0.25, 0.125]], "relaxed_in": "r²SCAN", "starting_structure": "a calculated one from the Alexandria database"}, "ground_state": {"method": "r²SCAN", "program": "dft", "energy_above_hull_meV_per_atom": 20, "magnetic_order": "none"}, "notes_on_the_results": {"notes": ["Every transition is moved up by 0.67 eV, which makes the least direct gap 2.68 eV, as in HSE06. The band gap in HSE06 is 2.26 eV, and without phonons nothing is absorbed between the two.", "The transition across r²SCAN's least direct gap, at a point near k = (0.56, 0, 0), is allowed: its Kane energy 2|p|²/m is 1.01 eV, as a mean over polarisations (1.1 across c and 0.92 along c).", "Up to 10 eV, the mean ε₂, smoothed by 0.1 eV, has peaks of 12 at 3.2 eV and 8.6 at 6.1 eV.", "The mean index rises by 0.5282 from 656 to 486 nm, for an Abbe number of 4.2, which doesn't count, since the crystal absorbs at or near those wavelengths.", "Sunlight (AM1.5G) offers 9.6 mA/cm² above the band gap of 2.26 eV, of which a film 500 nm thick on a mirror, with no reflection at its front, absorbs 4.1 by direct transitions. With only the radiative loss of a perfect absorber with that gap, a film's efficiency would be 7.4%. With so indirect a gap a real film also absorbs with a phonon's help, as silicon does, and could be far more efficient.", "The remaining notes are on the crystal's structure and ground state.", "The crystal lies 20 meV per atom above another structure of this formula, one from the Materials Project in space group Pna2_1."]}, "run_times": {"this_property": ["HSE06 single point with band energies (8 atoms, 5×5×5 k-mesh, bands at 5 k-points): 9 s on 16 vCPUs (AMD EPYC).", "r²SCAN single point with independent-particle optics (8 atoms, 200 k-points, 100-point k-mesh for the optics, 58 bands, k·p interpolation between the k-points): 15 s on 4 vCPUs (AMD EPYC).", "r²SCAN single point with independent-particle optics (8 atoms, 200 k-points, 1 k-point for the optics, 22 empty bands): 6 s on 4 vCPUs (AMD EPYC).", "Together these used 3.8 vCPU-minutes."]}}